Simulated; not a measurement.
{"formula": "HoFe5P3", "space_group": "Pnma", "property": "orbital make-up of the electronic states", "method": {"name": "r²SCAN, with Löwdin's projections of the states", "program": "our DFT code", "known_error": "In our tests on 61 crystals, our DFT code and VASP agreed within 0.05 eV on a centre and 1 point on a share nine times in ten, but another choice of orbitals often changes a share by 10 to 60% of itself, and typically moves a centre by 0.1 eV, or by 0.3 for an early metal's d and 0.7 for a metal's p."}, "notes": ["Our DFT code projects the states on free atoms' orbitals, made orthogonal by Löwdin's method, and our own script averages over energy, so counts and shares are approximate.", "A shell's centre is the mean energy of the middle 80% of its filled states, over all its element's atoms, and its marks are the means around their 10% and 90% points. Its count includes its share of the bonds, so a formally empty shell has one too.", "Energies are from the Fermi level, and states are counted down to −12 eV, or −17 for Ho 5d and P 3p. A shell may have gaps between its marks, so its centre is a mean and needn't be a level. Weight in a distant band can pull a mark far out, and the centre too.", "Densities of states are of both spins, and are converged to about 5%, except beside narrow peaks and in dips. Those at the Fermi level are averaged over about 0.1 eV, so beside a steep edge they take in its tail.", "The rest of the states lies in shells that aren't named, such as most elements' outer s, or in no orbital, as between the atoms. Most metals' empty p shells aren't projected on, so their neighbours' counts and shares take in part of that weight.", "The d shell of Ho is wide enough to take in part of the neighbours' states, so its weight in the filled states and at the Fermi level can be too high.", "The remaining notes are on the crystal's structure and ground state.", "Ho is calculated as trivalent, with its 4f electrons held in the core, so their moment and levels are left out. Its PAW file is pslibrary's, regenerated with an added f projector that was set by agreement with VASP.", "r²SCAN puts the magnetic metals Cr, Fe and Co too low in energy beside many of their compounds, so one that has been made can seem unstable, most of all where that element is among its competing phases.", "r²SCAN can give a metal moments that are too large, or that the real one lacks, and can choose the wrong order."], "structure": {"cell": {"a": 12.261, "b": 3.613, "c": 10.719}, "sites": [["Ho", "4c", 0.2079, 0.25, 0.0869], ["Fe", "4c", 0.1832, 0.25, 0.7893], ["Fe", "4c", 0.19, 0.25, 0.3801], ["Fe", "4c", 0.435, 0.25, 0.9633], ["Fe", "4c", 0.4764, 0.25, 0.2203], ["Fe", "4c", 0.4962, 0.25, 0.5892], ["P", "4c", 0.1161, 0.25, 0.5878], ["P", "4c", 0.3784, 0.25, 0.7619], ["P", "4c", 0.3795, 0.25, 0.4121]], "relaxed_in": "r²SCAN", "starting_structure": "a calculated one from the Materials Project"}, "values": {"filled_shells": {"Ho 5d": {"electrons_per_atom": 2.6, "centre_eV": null, "lower_mark_eV": null, "upper_mark_eV": -0.8}, "Fe 3d": {"electrons_per_atom": 6.8, "centre_eV": -3.03, "lower_mark_eV": -5.4, "upper_mark_eV": -0.9}, "P 3p": {"electrons_per_atom": 3.9, "centre_eV": -5.17, "lower_mark_eV": -7.2, "upper_mark_eV": -1.9}}, "states_at_the_fermi_level_per_eV_per_atom": 0.46, "mean_states_per_eV_per_atom_in_ranges_from_the_fermi_level": {"−1.5 to 0 eV": 0.57, "−0.3 to 0 eV": 0.43, "0 to 0.3 eV": 0.52, "0 to 1.5 eV": 0.82}, "shares_at_the_fermi_level_percent": {"Fe 3d": 76, "P 3p": 10, "Ho 5d": 7, "the rest": 7}, "states_at_the_fermi_level_per_eV_per_atom_of_its_element": {"Ho 5d": 0.28, "Fe 3d": 0.63, "P 3p": 0.14}}, "ground_state": {"method": "r²SCAN", "program": "our DFT code", "energy_above_hull_meV_per_atom": 11, "magnetic_order_without_4f_moments": "antiferromagnetic"}, "notes_on_the_results": {"notes": ["Part of Ho 5d lies far down, among the s bands, which pull its lower mark down to −10.2 eV, and can pull its centre too, which comes out at −3.81 eV, so neither is given as a value.", "Within 1.5 eV of the Fermi level the density of states, per eV and atom and averaged over about 0.1 eV, is highest (1.02) at +0.70 eV. Within 1.5 eV of the Fermi level it is lowest (0.41) at −0.30 eV."]}, "run_times": {"this_property": ["Our DFT code, r²SCAN single point with density of states (36 atoms, 120 k-points, 648-point k-mesh for the density of states, spin-polarised): 8.1 min on 16 vCPUs (AMD EPYC)."]}}